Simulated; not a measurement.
{"formula": "CaBi2Ta2O9", "space_group": "Cmc2_1", "property": "point defect", "of": {"defect": "Ca on Bi's site"}, "method": {"name": "r²SCAN supercell at one k-point, searched from several starting structures in PBEsol, relaxed in VASP, given its energies by single points in our DFT code, corrected for its size, and set against HSE06's band edges", "program": "VASP 6.6.1 for the supercells' structures, with our DFT code for their energies, our DFT code for the band edges and the permittivity, our DFT code for the search for higher spins, and pydefect 0.10.1 for the correction", "known_error": "This sort of defect wasn't checked systematically, but donors' levels deeper than 0.1 eV were 0.4 eV from measured ones on average, and anion vacancies' 0.6 eV; formation energies were 0.5 eV off for Schottky and Frenkel pairs, nearly all in halides, and a like calculation of neutral oxygen vacancies was 0.8 eV off. All those tests but the oxygen vacancies' had VASP's energies for the supercells, and not our DFT code's. For those energies the cells weren't relaxed again in our DFT code, which would usually change the energies only slightly."}, "notes": ["Charges from +3 to −1 were calculated, in a supercell of 112 atoms whose images lie 11.0 Å apart. There, at one mean-value k-point, away from Γ, VASP relaxed 15 defect structures with PBEsol, and then, with r²SCAN, the best at each charge that the defect held. A relaxation stops, often at its first step in the second functional, once it is predicted to gain under 4 meV more in the first or 8 meV in the second, and that gain is counted. One that runs out of steps may have up to 50 meV left. The size correction (after Kumagai and Oba) uses a static permittivity of 55 to 68 by axis.", "The remaining notes are on the crystal's structure and ground state.", "With spin–orbit coupling a gap in r²SCAN is usually too narrow, so it needn't be nearer the real one than the gap without."], "caution": "Some of these results are doubtful; see the notes after them.", "structure": {"cell": {"a": 25.101, "b": 5.435, "c": 5.491}, "sites": [["Ca", "4a", 0, 0.2447, 0], ["Bi", "8b", 0.1989, 0.2213, 0.0418], ["Ta", "8b", 0.0815, 0.2525, 0.4659], ["O", "4a", 0, 0.3274, 0.4297], ["O", "8b", 0.0615, 0.0371, 0.7342], ["O", "8b", 0.0858, 0.4483, 0.1515], ["O", "8b", 0.1543, 0.1722, 0.4522], ["O", "8b", 0.251, 0.484, 0.2635]], "relaxed_in": "r²SCAN", "starting_structure": "a measured one from the Crystallography Open Database"}, "values": {"host_band_gap_eV": 4.25, "stable_charges": null, "transition_levels": [{"charges": "+3/+2", "above_valence_band_eV": 0.89, "below_conduction_band_eV": 3.36}, {"charges": "+2/+1", "above_valence_band_eV": null, "below_conduction_band_eV": null}, {"charges": "+1/-1", "above_valence_band_eV": null, "below_conduction_band_eV": null}], "formation_energy_with_fermi_level_at_valence_band_top_eV": {"+3": null, "+2": -0.69, "+1": null, "-1": 2.31}, "formation_energy_with_fermi_level_in_mid_gap_eV": 0.19, "growth_for_these_energies": {"favours_the_defect": "most", "chemical_potentials_from_elements_at_0_K_eV": {"Ca": -5.67, "Bi": -1.68}, "in_equilibrium_with": ["O₂ gas at 1000 K and 1 bar", "solid Ca₂Ta₂O₇ (structure by analogy)", "solid Ca₄Ta₂O₉ from the Materials Project"]}, "opposite_growth": {"chemical_potentials_from_elements_at_0_K_eV": {"Ca": -5.19, "Bi": 0.0}, "in_equilibrium_with": ["elemental Bi", "solid Bi₄Ta₂O₁₁ from the Materials Project", "solid BiTaO₄ from the Materials Project"], "adds_to_formation_energy_eV": 1.2}, "unpaired_electrons": {"+3": null, "+2": 1, "+1": 0, "-1": 0}}, "ground_state": {"method": "r²SCAN", "program": "our DFT code", "energy_above_hull_meV_per_atom": 0, "magnetic_order": "none"}, "notes_on_the_results": {"notes": ["Aligned by the mean electrostatic potential, HSE06's valence-band top lies 0.54 eV below r²SCAN's, and its conduction-band bottom 0.28 eV above r²SCAN's, whose gap is 3.43 eV with the supercell's settings. These values leave out spin–orbit coupling, which narrows the ground state's gap by 0.15 eV. Unless it is said below, a deep level stays put while those edges move, so its depth changes by that edge's shift.", "The formation energies and levels are from single points in our DFT code with r²SCAN, at the same k-point, on the structures that VASP relaxed: the perfect cell's and the defect's at charges of +3, +2, +1, 0 and −1, and also as the trapped hole distorts it. The elements' energies are our DFT code's too, as the chemical potentials are. The structures, the spins, the orbitals that decide which states count and the relaxation that follows a capture are VASP's. So are r²SCAN's own gap and band edges above.", "At a charge of −1, it has 6 O at 2.33 to 2.52 Å, where Bi had 6 O at 2.17 to 2.57 Å. At a charge of +2, with one unpaired electron and 89% of the atoms' spin on two O, it has 8 O at 2.36 to 2.83 Å, where Bi had 6 O at 2.17 to 2.57 Å, and lies 0.6 Å off the site, and 2 O atoms have moved 0.6 to 0.8 Å off their sites, and two O have formed a bond of 1.35 Å. At a charge of +3, with two unpaired electrons and 81% of the atoms' spin on two O, it has 7 O at 2.36 to 2.62 Å, where Bi had 6 O at 2.17 to 2.57 Å (of which 1 O is now 3.30 Å away), and lies 1.0 Å off the site, and 2 O atoms have moved 0.8 Å towards the defect's site, and two O have formed a bond of 1.25 Å.", "Where a closed shell's last filled and first empty orbitals lay close in energy and were at least partly localised, our DFT code relaxed it in r²SCAN both without spin and as a triplet. For the charge of +3, where they lay 0.35 eV apart, the triplet was then relaxed in VASP too, and there it lies 0.49 eV lower than the closed shell, and so takes its place. No state with opposed spins and no net moment was sought.", "The following capture's numbers are only for information, and aren't settled, since the energy of one of its two charges isn't. At a charge of 0 the defect can capture an electron from the conduction-band bottom, which frees 3.65 eV. The atoms then move, by 3.2 amu^½ Å in mass-weighted distance, and give 0.77 eV to phonons, so the emission peaks at 2.87 eV. Of that relaxation, 0.27 eV is the correction for the cell's size, mostly for the ions' polarisation beyond it. The motion and its forces are only those within the cell. By the forces that set off that motion, the phonons' mean energy is 62 meV, and so the Huang–Rhys factor is 12. That makes the band 0.51 eV wide at half its height in the cold, and 0.56 eV at 300 K. The two states' parabolas cross 2.7 eV up, which is the classical barrier to capture without light. Any error in HSE06's gap passes into these energies. This capture is at the level (0/−1), 0.61 eV above the valence-band top and 3.65 eV below the conduction-band bottom. That isn't among the levels above, since the state at a charge of 0 seems to miss being stable by 0.39 eV (which isn't settled) where it comes nearest. In that state the hole traps itself. 26% of its orbital is on one Bi, with 52% in all on five O nearby. The Bi's 6 bonds to O, of 2.15 to 2.55 Å, shorten by between 0.03 and 0.18 Å.", "This method gives each carrier all of its band edge's move from r²SCAN to HSE06, or none of it, though a carrier may really take a part. Carriers that several atoms near the defect share are given none, which may leave the calculated state too low at a charge of +3. Carriers in a wide orbital are given all of it, which raises the calculated state by 0.5 eV at a charge of 0, and may be too much. So the energy at a charge of 0 turns on that, and isn't settled.", "The closed shell at a charge of +1 came out unstable beside a stable open one, from whose structure it wasn't started. So a lower form or spin of it may have been missed, and its energy and levels aren't settled.", "These numbers aren't settled, and are only for information. With the Fermi level at the valence-band top, the formation energy came out at 0.78 eV at a charge of +1 and 1.71 eV at 0. A localised carrier's energy is from an orbital of the distorted cell without it, and moves with its band edge from r²SCAN to HSE06. Counted from the valence-band top, the runs put the level (+2/−1) at 1.00 eV.", "O₂ is taken as no richer than at 1000 K and 1 bar, and all else is at 0 K. With the Fermi level near enough to the valence-band top, or less than 1.94 eV below the conduction-band bottom, its energy is below zero, so it would form until it had pushed the Fermi level back.", "Its structure at a charge of +1 isn't described here, and may differ by bonds that are broken or made. Each charge's spin was chosen at a k-point that splits degenerate levels, and in PBEsol unless another came close there or a triplet was run as above, so a higher one may be the true one. Only the nearest neighbours are listed, so longer bonds may be left out. In such a compound of Bi and Ta, HSE06's gap may be too wide as well as too narrow, and the levels' depths err with it. The edges' error also passes into the formation energies of charged states, and of those with a shallow or localised carrier.", "With two or more holes, this defect may have a lower structure than the search found, since two O atoms can then bond, and not every pair was tried. So the values that this is likeliest to change aren't given, and the others are for the structures that were found.", "The remaining notes are on the crystal's structure and ground state.", "Learned potentials relaxed some other structures of this formula and put them higher, and DFT didn't calculate them, so one may still be lower.", "Without spin–orbit coupling, a wide gap in r²SCAN of an oxide of Bi is typically within about 10% of the measured edge of absorption."]}, "run_times": {"this_property": ["Our DFT code, r²SCAN single point, 8 runs: from 22 s (28 atoms, 36 k-points) to 3.2 min (112 atoms, 1 k-point, spin-polarised) on 4 vCPUs, summing to 16 min.", "Our DFT code, HSE06 single point with band energies (28 atoms, 20 k-points, bands at 2 k-points): 2.3 min on 16 vCPUs (AMD EPYC).", "Our DFT code, r²SCAN single point with band energies (28 atoms, 72 k-points, bands at 4 k-points): 21 s on 16 vCPUs (AMD EPYC).", "Our DFT code, r²SCAN single point with band energies (28 atoms, 72 k-points, bands at 14 k-points): 2.8 min on 4 vCPUs (Intel Xeon).", "Our DFT code, r²SCAN DFPT Γ-point phonons, permittivity and Born charges with their ground state (28 atoms, 36 k-points, further k-points of its own for the field's response): 5.5 min on 4 vCPUs (Intel Xeon 6975P-C).", "Our DFT code, r²SCAN DFPT Γ-point phonons with their ground state (28 atoms, 100 k-points): 2.7 min on 16 vCPUs (AMD EPYC).", "pydefect, finite-size charge corrections, 28 runs: 2 to 6 s each on 4 vCPUs, summing to 90 s.", "Our DFT code, r²SCAN relaxation of a supercell's atoms, to compare its spins (112 atoms, 1 k-point, 5 steps): 6.9 min on 4 vCPUs (Intel Xeon).", "Our DFT code, r²SCAN relaxation of a supercell's atoms, to compare its spins (112 atoms, 1 k-point, spin-polarised, 8 steps): 19 min on 16 vCPUs (Intel Xeon).", "Its runs, timed or not, include those on the perfect crystal, and any on an element, but not those behind its hull of competing phases."]}}